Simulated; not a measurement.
{"formula": "TlTaS3", "space_group": "Pnma", "property": "the paramagnet's gap, local moments and mass enhancement, from its d electrons' repulsion", "method": {"name": "DFT+DMFT, starting from the crystal as relaxed in r²SCAN", "program": "w2dynamics 1.1.5; Quantum ESPRESSO 7.5; TRIQS 4.0.2", "settings": {"double_counting": "fixed", "kelvin": 600, "anion_u": true}, "run_in": "r²SCAN+DMFT at 600 K with a fixed double counting", "by_quantity": ["band gap: r²SCAN+DMFT at 600 K with a fixed double counting, paramagnetic"], "in_general": "Dynamical mean-field theory solves open d shells' density–density repulsion by quantum Monte Carlo, without magnetic order, spin–orbit coupling or correlations between atoms. It starts from DFT, with a fixed U lowering anions' p levels. U is from linear response (±0.5 eV), and J 70% of the atom's. Gaps are mostly within 1 eV of measurement (Fe₂O₃'s is nearly doubled), γ within about threefold. Some Mott insulators stay metallic. Its bands are r²SCAN's, or PBEsol's if that loop fails, lets a d count run away or loses a high spin. In our tests its gaps on r²SCAN's and PBEsol's bands differed by up to about 0.8 eV, either way. On r²SCAN's its γ was lower in 9 of 10 metals, typically by 15%, and so further below measurement in 8. On r²SCAN's bands over a third of the high-spin oxides of Mn, Fe and Co didn't settle, and so got no values. On PBEsol's, the fluoride MnF₂'s gap is 2 to 4 eV too narrow. Quantum ESPRESSO gives the bands and U. TRIQS gives the orbitals and lattice sums, and w2dynamics the Monte Carlo, which TRIQS repeats. Our own scripts run the loop, fit the self-energy, and derive gaps, masses and γ.", "caveats": ["A broad band may give none, though it holds many states. The gap is found from a self-energy that is continued from imaginary frequencies, so gaps that differ by under about 0.4 eV may differ only by noise.", "Hund's coupling, the double counting and the use of a U on anions were chosen here to suit measured gaps, masses and heat capacities, perhaps including this crystal's."]}, "structure": {"cell": {"a": 9.34, "b": 3.519, "c": 14.456}, "sites": [["Tl", "4c", 0.0253, 0.25, 0.1726], ["Ta", "4c", 0.3389, 0.25, 0.9305], ["S", "4c", 0.2461, 0.25, 0.7875], ["S", "4c", 0.3082, 0.25, 0.5], ["S", "4c", 0.479, 0.25, 0.0982]], "relaxed_in": "r²SCAN", "starting_structure": "a measured one from the Crystallography Open Database"}, "values": {"paramagnet's_state_by_DMFT_(insulator_semimetal_bad_metal_damped_metal_or_Fermi_liquid)": "insulator", "paramagnet's_gap_by_DMFT_in_eV": 1.0, "magnetic_ions'_share_of_the_states_at_the_poorer_edge_of_the_gap_by_DMFT_taken_as_0_if_there_is_no_gap_or_a_wide_band_sets_it_in_%": 0, "mass_enhancement_by_DMFT": null, "electronic_heat_capacity_coefficient_γ_by_DMFT_per_formula_unit_in_mJ/(mol_K²)": null, "paramagnet's_largest_lasting_local_moment_along_one_axis_by_DMFT_in_μB": 0, "largest_instantaneous_local_moment_along_one_axis_by_DMFT_in_μB": 1.56}, "notes_on_the_results": {"notes": ["DFT+DMFT of the paramagnet at 600 K, by w2dynamics and TRIQS on Quantum ESPRESSO's r²SCAN bands without spin (with a GGA's pseudopotentials). The p levels are lowered by a fixed U, from linear response in other compounds: 3 eV on S. The d shells have U from linear response in PBEsol and J at 70% of the free atom's: 2.7 and 0.45 eV for Ta. Spin–orbit coupling is left out, though in Ta it can decide the state. The double counting is fixed at the bands' own d counts, which holds the shells near those, in place of the density's feedback.", "The paramagnet is an insulator, with a gap of 1.0 eV, where the bands have a gap of 1.0 eV. In their nearest 0.5 eV, the main bodies of states are 6% Ta d on the filled side and 70% Ta d on the empty one.", "Ta's d shell holds 3.30 electrons with its share of the bonds (3.35 in the bands), and that number fluctuates by ±1.18. Electrons in each orbital: t₂g 0.46; t₂g 0.60; t₂g 0.65; eg 0.82; eg 0.77.", "Ta's moment is 1.56 μB at any instant, as a root mean square along one axis, and 0.00 μB of that lasts rather than being screened. Its d states peak at about −3.8, +2.5 and +4.6 eV from the middle of the gap. Peaks that lie over 1 eV away are rough, and may merge. A broad band may give none, though it holds many states. The gap is found from a self-energy that is continued from imaginary frequencies, so gaps that differ by under about 0.4 eV may differ only by noise."]}, "run_times": {"this_calculation": ["Quantum ESPRESSO, DFPT@PBEsol linear-response Hubbard U with its ground state (20 atoms, 1 perturbed atom, coarse k- and q-meshes): 8.5 min on 16 vCPUs (AMD EPYC)."]}}